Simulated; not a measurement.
{"step": "Ti(N(CH3)2)4* → Ti(CH3NCH2)(N(CH3)2)3* + H*", "face": "TiSi(210)", "about": "Part of a network of reactions for the thermal atomic layer deposition of TiSi on itself. The slab was cut from the crystal at rev-vdW-DF2's lattice (a = 6.520, b = 3.632, c = 4.994 Å), and is 8.2 Å thick, with its lowest 56% of atoms held and Si outermost. In rev-vdW-DF2 it had the lowest surface energy of 38 endings of 9 low-index faces that aren't polar, each in its smallest cell, at chemical potentials midway between those of the film's equilibria with its two neighbouring solids. In rev-vdW-DF2's tests of this slab with Cl, CO and an adatom, a finer k-mesh than the energies' moved an energy of adsorption by up to 0.005 eV (0.3%), a wider cell (where the site was the same) by 0.006 eV (0.4%), and more held layers by 0.03 eV (1.6%), where the percentages are of those energies' mean size.", "method": "Plane-wave PAW DFT in our DFT code. rev-vdW-DF2 made the structures and vibrations, from starts that learned potentials proposed, and r²SCAN+rVV10, optB88-vdW and RPBE are single points on those structures. optB88-vdW is close kin to rev-vdW-DF2, so their agreement shows little, and RPBE has no dispersion, so it binds large fragments too weakly. A star marks what is adsorbed. Each fragment is alone in its cell on a clean face, where a film that grows is crowded and rough. Energies are electronic, with no zero-point energy unless they say so. The slab is Ti64Si64, with its lowest 72 atoms held, in a cell of 1.95 nm² by 27.5 Å, with a dipole correction. Its k-mesh is 2×2 shifted for structures and 2×2 shifted for energies, which are extrapolated from a Gaussian smearing of 0.2 eV. Each energy had a search for lower electronic states. rev-vdW-DF2's also tested for a magnet, and the other methods have spin only where it found one. Wavenumbers are with the slab held still, so by the reduced mass the stretch of a bond to one of its atoms is too low, by up to about half where that atom is much the lighter. Reactants and products are each at their lowest found, and apart, from runs that aren't among those timed here. For a metal complex that any cycle doses, a whole silane, H2, O2, O3 and N2O, that is only among the forms in which it lands from the gas. Free molecules and solids were relaxed in rev-vdW-DF2 too, in cells and meshes of their own, and each method has one cutoff for them and the slab. Atoms count as bonded within 1.22 times the sum of their covalent radii plus 0.1 Å, and hollows of different stacking aren't told apart.", "search": "The learned potential PET-MAD began 18 scans and 40 guesses with the bonds half made, and refined the lowest, which it also tried at 24 other places. Another learned potential climbed from 32 copies of the lowest tops. DFT tried 3 of the lowest paths, and a lower one may exist. Moves between sites and conformers are taken to be faster than the step. One calculator jumped between all these structures, which is the likely cause of any warning on its trajectory's energy.", "known_errors": ["Against 15 barriers of small molecules on Ru, Rh, Ir and NiAl, derived from measurements (three are those of functionals that match molecular beams, one of them RPBE), the mean absolute error was 0.41 eV (46% of the mean size) in rev-vdW-DF2, 0.50 (55%) in r²SCAN+rVV10, 0.35 (39%) in optB88-vdW and 0.16 (18%) in RPBE. On average rev-vdW-DF2 put the 7 from the gas 0.56 eV (77%) too low, the 5 splittings on the surface 0.29 eV (31%) too low and the 3 recombinations 0.28 eV (22%) too high. In rev-vdW-DF2, 29 differences between them of over 0.2 eV (0.87 on average) were 58% off, and 86% had the right sign. So rev-vdW-DF2 missed our pass mark (0.2 eV and 25%, with differences under 50% off and 85% right in sign). RPBE met it. Trends between faces are barely tested. No measured case had a halogen, a precursor or a large ligand, or was on Mo or a silicide.", "In all 26 whole reactions that were checked against tabulated enthalpies (of metal halides, carbonyls and RuO₄), all four methods put the way from the gaseous precursor to the film too far uphill, by a mean 1.6 to 1.9 eV a molecule (47% to 57% of the mean size). Their spread doesn't show this error, and how it's shared among the steps is unknown.", "A random 162 steps were searched again on PET-MAD alone, about three times as hard and from another seed. In rev-vdW-DF2 its top was over 0.1 eV lower (about 14% of a typical barrier) in 24, and that much higher in 11. Only 10 of the lower ones were converged saddles that lead to the products, and those were at most 0.5 eV lower.", "As a test of the program alone, VASP made r²SCAN+rVV10 single points on the same structures for 1099 steps of smaller fragments without spin. Its barriers differed from our DFT code's by a mean 0.004 eV (0.6% of their mean size), and by at most 0.03."], "outcome": "The top is a saddle that was converged on DFT's forces, with a negative curvature along its mode. DFT relaxations from its two sides gave the structures before and after it. Those could stop at 0.05 eV/Å, so either may be a shelf and no true minimum.", "top_above_the_reactants_eV": {"rev-vdW-DF2": 0.67, "r²SCAN+rVV10": 0.75, "optB88-vdW": 0.75, "RPBE": 0.77, "range": "0.10 eV, 14% of their mean size (0.08 eV without RPBE)"}, "top_above_the_free_molecule_eV": {"rev-vdW-DF2": -1.2, "r²SCAN+rVV10": -1.3, "optB88-vdW": -1.3, "RPBE": 1.4, "range": "2.70 eV, 208% of their mean size (0.10 eV without RPBE)", "signs": "differ, but only by RPBE's"}, "reaction_energy_eV": {"rev-vdW-DF2": -0.03, "r²SCAN+rVV10": 0.04, "optB88-vdW": 0.19, "RPBE": 0.69, "range": "0.72 eV, 303% of their mean size (0.22 eV without RPBE)", "signs": "too near zero to tell"}, "rates": {"about": "By transition-state theory, at kT/h over the highest in free energy of the top and the two sides, with no tunnelling, diffusion or count of equivalent paths. Where two fragments meet, a constant is per site, and is to be multiplied by both coverages. The adsorbate's atoms vibrate harmonically on a rigid slab, with imaginary modes and those under 50 cm⁻¹ raised to that, which understates the entropy of what is loosely bound.", "°C": [200, 300, 400], "forward": {"rev-vdW-DF2_zero_point_change_to_the_top_eV": -0.16, "rev-vdW-DF2_prefactor_over_the_top_at_300_°C_per_s": "3.3e+12", "log10_rate_constant_per_s": {"rev-vdW-DF2": [7.0, 8.0, 8.7], "r²SCAN+rVV10": [6.2, 7.3, 8.1], "optB88-vdW": [6.1, 7.3, 8.1], "RPBE": [5.2, 6.3, 7.0], "range": [1.8, 1.7, 1.7], "range_without_RPBE": [0.9, 0.7, 0.6]}}, "backward": {"rev-vdW-DF2_zero_point_change_to_the_top_eV": -0.02, "rev-vdW-DF2_prefactor_over_the_top_at_300_°C_per_s": "3.2e+14", "log10_rate_constant_per_s": {"rev-vdW-DF2": [7.1, 8.5, 9.5], "r²SCAN+rVV10": [7.0, 8.4, 9.4], "optB88-vdW": [8.5, 9.7, 10.5], "RPBE": [13.0, 13.1, 13.1], "range": [6.0, 4.7, 3.7], "range_without_RPBE": [1.5, 1.3, 1.1]}}, "from_the_gas": {"about": "Of an ideal gas that is trapped at every collision, and then either leaves or takes this step, on 15 sites a nm².", "collisions_per_site_and_s_at_10_Pa": [5400.0, 4900.0, 4500.0], "log10_chance_per_collision": {"rev-vdW-DF2": [0.0, 0.0, -0.2], "r²SCAN+rVV10": [0.0, 0.0, 0.0], "optB88-vdW": [0.0, 0.0, 0.0], "RPBE": [-24.4, -22.0, -20.2], "range": [24.4, 22.0, 20.2], "range_without_RPBE": [0.0, 0.0, 0.2]}}}, "in_rev-vdW-DF2": {"apart": {"Ti(N(CH3)2)4*": "Ti to 1 Si; N to 1 Ti (×2)", "Ti(CH3NCH2)(N(CH3)2)3*": "Ti to 2 Si and 3 Ti; C to 1 Si and 2 Ti; H to 1 Ti; N to 1 Ti (×3)", "H*": "H to 1 Si and 2 Ti"}, "along_the_path": {"before": {"eV_against_the_top_on_the_structures_mesh": -0.69, "parting_C11–H13_Å": 1.11, "bonded": "Ti to 1 Si; N to 1 Ti (×2)"}, "top": {"eV_against_the_top_on_the_structures_mesh": 0.0, "parting_C11–H13_Å": 1.72, "bonded": "Ti to 1 Si; C to 1 Ti; H to 1 Ti; N to 1 Ti (×2)"}, "after": {"eV_against_the_top_on_the_structures_mesh": -0.49, "parting_C11–H13_Å": 2.43, "bonded": "Ti to 1 Si; C to 2 Ti; H to 2 Ti; N to 1 Ti (×2)"}}, "at_the_top": {"bonds_to_the_slab_Å": {"Ti1–Si(s)": [2.6], "C11–Ti(s)": [2.31], "H13–Ti(s)": [1.81], "N15–Ti(s)": [2.25], "N24–Ti(s)": [2.12]}, "own_bonds_Å": {"Ti1–N6": 1.91, "C2–N6": 1.45, "N6–C7": 1.44, "Ti1–N15": 2.23, "C11–N15": 1.39, "N15–C16": 1.47, "Ti1–N24": 2.3, "C20–N24": 1.48, "N24–C25": 1.48, "Ti1–N33": 1.9, "C29–N33": 1.45, "N33–C34": 1.46}, "bader_charge_e": -0.49, "bader_charges_e": {"Ti1": 1.85, "C2": 0.34, "N6": -1.09, "C7": 0.32, "C11": 0.22, "N15": -1.18, "C16": 0.32, "C20": 0.3, "N24": -1.16, "C25": 0.3, "C29": 0.33, "N33": -1.1, "C34": 0.33}, "work_function_eV": {"clean": 4.58, "with_it": 3.66}, "d_band_centre_of_the_bonded_atoms_when_clean_eV": 0.99, "largest_move_of_a_slab_atom_Å": 0.35, "wavenumbers_cm-1": "774i 46 56 62 70 75 94 110 120 132 137 148 163 182 190 199 209 218 223 240 242 248 257 270 280 295 306 311 320 335 338 354 373 415 436 472 508 543 575 590 807 877 918 932 938 987 1007 1036 1038 1048 1052 1062 1063 1080 1081 1098 1100 1110 1122 1145 1179 1187 1209 1227 1231 1377 1381 1383 1387 1395 1400 1405 1406 1409 1416 1421 1421 1425 1429 1432 1436 1437 1442 1445 1449 1453 1458 1462 2844 2858 2863 2865 2873 2877 2890 2897 2902 2906 2909 2911 2918 2919 2953 2972 2985 3013 3018 3021 3023 3026 3074", "structure_Å": "Ti1 0.00 0.00 2.39; C2 -1.06 1.01 5.04; H3 -0.08 0.66 5.39; H4 -1.85 0.47 5.60; H5 -1.15 2.08 5.32; N6 -1.20 0.85 3.61; C7 -2.40 1.48 3.10; H8 -2.51 1.32 2.01; H9 -3.31 1.07 3.59; H10 -2.39 2.57 3.27; C11 -0.82 -3.03 2.02; H12 0.27 -3.12 2.08; H13 -1.24 -3.92 0.61; H14 -1.36 -3.83 2.54; N15 -1.36 -1.75 2.10; C16 -2.65 -1.70 2.82; H17 -3.29 -0.90 2.43; H18 -3.20 -2.65 2.70; H19 -2.48 -1.53 3.90; C20 2.47 1.87 2.71; H21 2.36 1.59 3.78; H22 2.99 2.85 2.67; H23 3.12 1.14 2.22; N24 1.16 1.96 2.04; C25 0.46 3.13 2.63; H26 1.04 4.05 2.44; H27 -0.54 3.26 2.20; H28 0.37 3.01 3.73; C29 2.66 -1.36 3.05; H30 3.35 -1.01 3.84; H31 2.97 -0.92 2.09; H32 2.77 -2.46 2.96; N33 1.28 -1.00 3.36; C34 0.81 -1.71 4.54; H35 1.37 -1.39 5.44; H36 -0.26 -1.54 4.72; H37 0.96 -2.80 4.42; Si(s) 0.39 -0.36 -0.16; Ti(s) -1.32 -2.25 -0.09; Ti(s) 1.21 2.12 -0.07"}}, "notes": ["Whatever has over nine atoms other than H is in a wider cell than the rest. Each energy is taken against its own cell's clean slab.", "In RPBE the reactant lies above the free molecule at this structure, so that method's rates here mean little."], "run_times": ["a search for a fragment's poses with the learned potential PET-MAD (165 atoms): 2,259 s on 16 vCPUs (AMD EPYC).", "a search for a step's saddles with the learned potential PET-MAD (165 atoms): 1,623 s on 16 vCPUs (AMD EPYC).", "rev-vdW-DF2 search for a saddle and its ends in our DFT code, with the learned potential PET-MAD choosing the steps, 2 runs (165 atoms): 1,968 to 7,893 s each on 16 vCPUs (Intel Xeon).", "rev-vdW-DF2 relaxation of a slab in our DFT code (128 atoms): 98 s on 16 vCPUs (AMD EPYC).", "rev-vdW-DF2 single point on a slab in our DFT code, with a search for lower electronic states, 3 runs (128 to 165 atoms): 168 to 854 s each on 16 vCPUs (AMD EPYC, Intel Xeon).", "r²SCAN+rVV10 single point on a slab in our DFT code, with a search for lower electronic states, 2 runs (128 to 165 atoms): 363 to 379 s each on 16 vCPUs (Intel Xeon).", "optB88-vdW single point on a slab in our DFT code, with a search for lower electronic states, 2 runs (128 to 165 atoms): 154 to 262 s each on 16 vCPUs (Intel Xeon).", "RPBE single point on a slab in our DFT code, with a search for lower electronic states, 2 runs (128 to 165 atoms): 49 to 99 s each on 16 vCPUs (AMD EPYC, Intel Xeon).", "searches for saddles and their ends with a learned potential, and not DFT (165 atoms): 26 s on one shared H100.", "rev-vdW-DF2 force constants of an adsorbate by finite differences in our DFT code, 7 runs (165 atoms): 1,644 to 4,434 s each on 16 vCPUs (AMD EPYC, Intel Xeon)."]}